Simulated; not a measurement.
{"formula": "CuGePS", "space_group": "R3m", "property": "point defect", "of": {"defect": "Dy on Cu's site"}, "method": {"name": "r²SCAN supercell at one k-point, searched from several starting structures in PBEsol, corrected for its size, and set against HSE06's band edges, with the 4f electrons of Dy held in the core, as many as Dy³⁺ has", "program": "VASP 6.6.1, with our DFT code for the band edges and the permittivity, and pydefect 0.10.1 for the correction", "known_error": "This sort of defect wasn't checked systematically, but donors' levels deeper than 0.1 eV were 0.4 eV from measured ones on average, and anion vacancies' 0.6 eV; any level at which the 4f shell of Dy gains or loses an electron is missing, and so is any charge that needs one; formation energies were 0.5 eV off for Schottky and Frenkel pairs, nearly all in halides, and a like calculation of neutral oxygen vacancies was 0.8 eV off; those tests had no host whose gap r²SCAN closes."}, "notes": ["The remaining notes are on the crystal's structure and ground state.", "r²SCAN puts Cu's and Ag's filled d levels too high, so such a compound's gap is typically 0.6 to 1.1 eV too narrow, and can close."], "caution": "Some of these results are doubtful; see the notes after them.", "values": {"host_band_gap_eV": 0.64, "stable_charges": [2, 1, 0], "further_charges_may_be_stable": true, "transition_levels": [{"charges": "+2/+1", "above_valence_band_eV": 0.54, "below_conduction_band_eV": 0.1, "kind": "shallow donor"}, {"charges": "+1/0", "above_valence_band_eV": 0.62, "below_conduction_band_eV": 0.03, "kind": "shallow donor"}], "formation_energy_with_fermi_level_at_valence_band_top_eV": {"+2": 2.54, "+1": 3.08, "0": 3.7}, "formation_energy_with_fermi_level_in_mid_gap_eV": 3.18, "growth_for_these_energies": {"favours_the_defect": "most", "chemical_potentials_from_elements_at_0_K_eV": {"Dy": -4.73, "Cu": -0.05}, "in_equilibrium_with": ["elemental Ge", "solid CuGe₂P₃ from Alexandria", "solid Dy₂S₃ from the Materials Project"]}}, "structure": {"cell": {"a": 3.747, "c": 18.463}, "sites": [["Cu", "3a", 0, 0, 0], ["Ge", "3a", 0, 0, 0.4928], ["P", "3a", 0, 0, 0.8798], ["S", "3a", 0, 0, 0.3731]], "relaxed_in": "r²SCAN", "starting_structure": "a calculated one, made by putting other elements into a structure from the Materials Project or the Crystallography Open Database and relaxing it with the learned potential PET-OMat"}, "ground_state": {"method": "r²SCAN", "program": "our DFT code", "energy_above_hull_meV_per_atom": 0, "magnetic_order": "none"}, "notes_on_the_results": {"notes": ["Charges from +2 to 0 were calculated, in a supercell of 48 atoms whose images lie 9.9 Å apart. There, at one mean-value k-point, away from Γ, VASP relaxed nine defect structures with PBEsol, and then, with r²SCAN, the best at each charge that the defect held. A relaxation stops, often at its first step in the second functional, once it is predicted to gain under 4 meV more in the first or 8 meV in the second, and that gain is counted. One that runs out of steps may have up to 50 meV left. The size correction (after Kumagai and Oba) uses a static permittivity of 11.7 to 13.2 by axis, from our DFT code's perturbation theory with r²SCAN. That functional gives this crystal next to no gap, so the permittivity is a rough one, from a coarse k-mesh that avoids the points of high symmetry.", "Aligned by the mean electrostatic potential, HSE06's valence-band top lies 0.53 eV below r²SCAN's, and its conduction-band bottom 0.06 eV above r²SCAN's, whose gap is 0.06 eV with the supercell's settings. Unless it is said below, a deep level stays put while those edges move, so its depth changes by that edge's shift.", "The level (+2/+1) is shallow: no deeper state of its electron was found by a search that began in PBEsol, and a hydrogen-like model with a calculated band mass of 0.27 free-electron masses binds it by roughly 0.1 eV. The level (+1/0) is shallow: no deeper state of its electron was found by a search that began in PBEsol, and a hydrogen-like model with a calculated band mass of 0.27 free-electron masses binds it by roughly 0.025 eV.", "At a charge of +2, it has 3 S at 2.55 Å and 1 P at 2.67 Å, where Cu had 1 P at 2.22 Å and 3 S at 2.28 Å.", "The 4f electrons of Dy are held in the core, so any band edge, level or trapping that they would bring is left out. No run was made at a negative charge, since the search stops where PBEsol shows no level of the defect's own for more electrons, so such a state isn't ruled out.", "These further numbers aren't settled. States at a charge of +1 and 0 aren't counted, since some of the charge is in a band. If they are counted, then by r²SCAN's own states, at +2, +1 and 0, (+2/+1) lies 0.20 eV below the conduction-band bottom, and (+1/0) lies 0.02 eV inside the conduction band. A carrier in a wide orbital is counted from its band edge there, and moves with it from r²SCAN to HSE06. The energy of so spread an electron depends on the cell. At its one k-point, the perfect crystal's lowest empty level lies 0.34 eV above the conduction-band bottom.", "With so narrow a gap in r²SCAN the bands are far from parabolic, so the band mass is rough, and so is a shallow level's depth. Only the nearest neighbours are listed, so longer bonds may be left out."]}, "run_times": {"this_property": ["Our DFT code, r²SCAN single point, 2 runs (4 atoms): 5 s (108 k-points) and 19 s (2,916 k-points) on 4 vCPUs (AMD EPYC).", "Our DFT code, HSE06 single point with band energies, 2 runs (4 atoms, 196 k-points): 21 s (bands at 1 k-point) and 25 s (bands at 3 k-points) on 16 vCPUs (AMD EPYC).", "Our DFT code, HSE06 single point (4 atoms, 196 k-points): 13 s on 16 vCPUs (AMD EPYC).", "Our DFT code, r²SCAN single point with band energies (4 atoms, 256 k-points, bands at 4 k-points): 6 s on 4 vCPUs (AMD EPYC).", "Our DFT code, r²SCAN DFPT permittivity and Born charges with their ground state (4 atoms, 108 k-points): 81 s on 4 vCPUs (AMD EPYC).", "Our DFT code, r²SCAN DFPT Γ-point phonons with their ground state (4 atoms, 108 k-points): 3.5 min on 4 vCPUs (AMD EPYC).", "pydefect, finite-size charge corrections, 6 runs: 2 to 3 s each on 4 vCPUs, summing to 15 s.", "Its runs, timed or not, include those on the perfect crystal, and any on an element, but not those behind its hull of competing phases."]}}